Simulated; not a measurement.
{"material": "LaAl₀.₅Y₀.₅O₃/BaHf₀.₂₅Ti₀.₇₅O₃ on BaHf₀.₂₅Ti₀.₇₅O₃(001)", "family": "junctions of perovskite oxides", "design": {"substrate": "BaHf0.25Ti0.75O3", "face": "001", "first": "LaAl0.5Y0.5O3", "second": "BaHf0.25Ti0.75O3"}, "junction": "LaAl₀.₅Y₀.₅O₃/BaHf₀.₂₅Ti₀.₇₅O₃ on BaHf₀.₂₅Ti₀.₇₅O₃(001)", "structure": "perovskite", "substrate": "BaHf₀.₂₅Ti₀.₇₅O₃", "face": "(001)", "method": {"program": "dft", "version": "0.2.0 for most permittivities and relaxations of superlattices", "settings": "PAW at 520 eV. Each layer is relaxed in r²SCAN as a strained bulk crystal. Its band edges are those of a dielectric-dependent hybrid, which is PBE0 with its share of exact exchange set once to the inverse of the layer's electronic permittivity in r²SCAN. r²SCAN adds the shifts from a finer k-mesh and from spin–orbit coupling. The potentials at the atoms of an r²SCAN superlattice line up the two layers, whose middles are held while the interfaces relax, and the barriers are the mean of its two interfaces'."}, "check_against_measurements": {"summary": "The barrier for holes was compared with five measured junctions (Schafranek et al., 2011; Treske et al., 2015; Baniecki et al., 2017; Kim et al., 2019; Hoffmann et al., 2026), which are too few for a verdict. Two of the five are photoemission values that their authors think 0.3 and 0.4 eV too small, and two more junctions were left out since laboratories disagree. Its mean error was 0.58 eV in a value, more than the measured values' mean size of 0.34 eV, and 0.43 eV in a change between two junctions, which beats predicting no change (0.73 eV) only through one of the five. Two barriers calculated as 1.1 eV were measured as 0.16 and 0.30 eV, and one calculated as −0.54 eV as 0.15 eV. HSE06, which hadn't been chosen beforehand, did better on the same five, with 0.37 eV in a value and 0.16 eV in a change. The barrier for electrons did worse than predicting no change, with a mean error of 1.2 eV on six junctions, whose values were derived from valence offsets and gaps, or from tunnelling fits that their authors call underestimates (Kim et al., 2017 and 2019; Cho et al., 2021). Alloys and the gaps are unchecked.", "properties": {"barrier for holes": {"bar": "missed, with too few cases, an error in a change of 0.43 eV, against a bar of 0.35 and 0.73 for predicting no change, and an error in a value of 0.58 eV, against a bar of 0.17", "least_change_taken_as_resolved": "0.75 eV"}}, "failed": {"barrier for electrons": "an error in a change of 0.83 eV, against a bar of 0.13 and 0.27 for predicting no change"}}, "warnings": "An alloy is one small ordered cell, the interfaces are undoped, and the atoms don't vibrate. Whether a layer could be grown, or would relax its strain, separate or take another structure, is untested. Each bulk layer keeps a centre of inversion, so a ferroelectric is calculated unpolarised. The superlattice's free planes can polarise. In five junctions with a titanate, barring their moves in the plane changed the r²SCAN line-up by up to 0.05 eV. Relaxed in the DFT code's r²SCAN, eleven alloys' lattice constants lay from 0.1% below to 0.8% above the interpolated ones, so an alloy's strains can be out by that much. Two B cations in equal amounts are in rock-salt order, whose gap may be far from a random alloy's. The layers share an AO plane at one interface and a BO₂ plane at the other, and the barriers are the mean of the two. Those planes leave no charge even where the cations' valences differ, so any electron gas is left out.", "definitions": "The barrier for electrons is the second layer's conduction edge less the first's, and that for holes is the first's valence edge less the second's. Of the four methods, the last is the result, and the only one that the check against measurements speaks of. The substrate only sets the lattice in the plane. Strain is positive under tension, against a lattice that in an alloy is interpolated linearly between calculated ones.", "barriers_from_the_first_layer_into_the_second_eV": {"r²SCAN": {"electrons": -2.832, "holes": 0.223}, "HSE06": {"electrons": -3.043, "holes": 0.2}, "dielectric-dependent hybrid": {"electrons": -3.203, "holes": -0.076}, "that hybrid with spin–orbit coupling": {"electrons": -3.208, "holes": -0.077}}, "calculated_alignment": "between straddling and staggered, as one barrier is under 0.1 eV", "layers": [{"material": "LaAl₀.₅Y₀.₅O₃", "is_an_ordered_model_of_an_alloy": true, "strains_along_the_cell_vectors_in_the_plane_percent": [0.55, 0.55], "principal_strains_in_the_plane_percent": [0.55, 0.55], "strain_along_the_growth_percent": 0.15, "mean_bonds_A": {"Al–O": 1.944, "Y–O": 2.23}, "mean_B_O_B_angles_degrees": {"in the plane": 151.1, "across the plane": 148.8}, "electronic_permittivity_r2scan": 4.36, "share_of_exact_exchange": 0.23, "orbitals_of_the_edges_r2scan": {"valence": {"O 2p": 0.946, "La 5p": 0.024, "La 5d": 0.019, "La 4f": 0.008}, "conduction": {"O 2s": 0.016, "O 2p": 0.042, "Al 3p": 0.011, "Y 4d": 0.197, "La 5d": 0.231, "La 4f": 0.502}}, "gap_eV": {"r²SCAN": 4.841, "HSE06": 6.145, "dielectric-dependent hybrid": 6.708, "that hybrid with spin–orbit coupling": 6.708}, "structure_before_relaxing_A": {"symbols": ["O", "O", "O", "O", "O", "O", "O", "O", "O", "O", "O", "O", "Al", "Y", "Y", "Al", "La", "La", "La", "La"], "cell": [[5.713, 0.0, 0.0], [0.0, 5.713, 0.0], [0.0, 0.0, 8.008812]], "positions": [[1.285425, 1.571075, -0.200234], [4.141925, 1.285425, 0.200234], [1.571075, 4.427575, -0.200234], [4.427575, 4.141925, 0.200234], [0.28563, 0.0, 2.002203], [2.57087, 2.8565, 2.002203], [1.285425, 1.571075, 4.20464], [4.141925, 1.285425, 3.804172], [1.571075, 4.427575, 4.20464], [4.427575, 4.141925, 3.804172], [-0.28563, 0.0, 6.006609], [3.14213, 2.8565, 6.006609], [0.0, 0.0, 0.0], [2.8565, 2.8565, 0.0], [0.0, 0.0, 4.004406], [2.8565, 2.8565, 4.004406], [2.8565, 0.0, 2.002203], [0.0, 2.8565, 2.002203], [2.8565, 0.0, 6.006609], [0.0, 2.8565, 6.006609]]}, "structure_after_relaxing_A": {"symbols": ["O", "O", "O", "O", "O", "O", "O", "O", "O", "O", "O", "O", "Al", "Y", "Y", "Al", "La", "La", "La", "La"], "cell": [[5.713, 0.0, 0.0], [0.0, 5.713, 0.0], [0.096007, 0.0, 8.047216]], "positions": [[1.178228, 1.570816, 7.63446], [4.184901, 1.111437, 0.40076], [1.624105, 4.601563, 7.646456], [4.630779, 4.142184, 0.412756], [0.560787, 0.148103, 1.858918], [2.343716, 3.004603, 2.164689], [1.376405, 1.745063, 4.424368], [3.986725, 1.285684, 3.610852], [1.822282, 4.427316, 4.436364], [4.432602, 3.967937, 3.622848], [5.24822, -0.148103, 6.188297], [3.465291, 2.708397, 5.882526], [0.0, -0.0, -0.0], [2.8565, 2.8565, -0.0], [0.048003, -0.0, 4.023608], [2.904503, 2.8565, 4.023608], [2.939677, -0.208162, 2.028162], [-0.035173, 2.648338, 1.995445], [2.86933, 0.208162, 6.019053], [0.13118, 3.064662, 6.05177]]}}, {"material": "BaHf₀.₂₅Ti₀.₇₅O₃", "is_an_ordered_model_of_an_alloy": true, "strains_along_the_cell_vectors_in_the_plane_percent": [0.0, 0.0], "principal_strains_in_the_plane_percent": [0.0, 0.0], "strain_along_the_growth_percent": 0.03, "mean_bonds_A": {"Hf–O": 2.081, "Ti–O": 2.0}, "mean_B_O_B_angles_degrees": {"in the plane": 180.0, "across the plane": 180.0}, "electronic_permittivity_r2scan": 5.51, "share_of_exact_exchange": 0.182, "orbitals_of_the_edges_r2scan": {"valence": {"O 2p": 0.998}, "conduction": {"Ti 3d": 0.997}}, "gap_eV": {"r²SCAN": 2.231, "HSE06": 3.302, "dielectric-dependent hybrid": 3.429, "that hybrid with spin–orbit coupling": 3.423}, "structure_before_relaxing_A": {"symbols": ["O", "O", "O", "O", "O", "O", "O", "O", "O", "O", "O", "O", "Hf", "Ti", "Ti", "Ti", "Ba", "Ba", "Ba", "Ba"], "cell": [[5.713, 0.0, 0.0], [0.0, 5.713, 0.0], [0.0, 0.0, 8.08]], "positions": [[1.285425, 1.571075, -0.201985], [4.141925, 1.285425, 0.201985], [1.571075, 4.427575, -0.201985], [4.427575, 4.141925, 0.201985], [0.285671, 0.0, 2.02], [2.570829, 2.8565, 2.02], [1.285425, 1.571075, 4.241985], [4.141925, 1.285425, 3.838015], [1.571075, 4.427575, 4.241985], [4.427575, 4.141925, 3.838015], [-0.285671, 0.0, 6.06], [3.142171, 2.8565, 6.06], [0.0, 0.0, 0.0], [2.8565, 2.8565, 0.0], [0.0, 0.0, 4.04], [2.8565, 2.8565, 4.04], [2.8565, 0.0, 2.02], [0.0, 2.8565, 2.02], [2.8565, 0.0, 6.06], [0.0, 2.8565, 6.06]]}, "structure_after_relaxing_A": {"symbols": ["O", "O", "O", "O", "O", "O", "O", "O", "O", "O", "O", "O", "Hf", "Ti", "Ti", "Ti", "Ba", "Ba", "Ba", "Ba"], "cell": [[5.713, 0.0, 0.0], [0.0, 5.713, 0.0], [-4e-06, 7.5e-05, 8.082279]], "positions": [[1.469103, 1.469181, 8.082304], [4.24389, 1.469103, -1.1e-05], [1.469106, 4.243972, 8.08229], [4.243893, 4.243893, -2.5e-05], [-1.5e-05, 3.6e-05, 2.086427], [2.856521, 2.856522, 2.048599], [1.428425, 1.42849, 4.041113], [4.284549, 1.428467, 4.041149], [1.428447, 4.284607, 4.04113], [4.284572, 4.284585, 4.041166], [5.713011, 3.9e-05, 5.995852], [2.856475, 2.856553, 6.03368], [-0.0, 0.0, -0.0], [2.8565, 2.8565, -0.0], [-2e-06, 3.7e-05, 4.04114], [2.856498, 2.856537, 4.04114], [2.856507, -2e-06, 2.062197], [-7e-06, 2.856524, 2.062188], [2.856489, 7.7e-05, 6.020082], [3e-06, 2.856551, 6.020091]]}}], "superlattice": {"thicknesses_A": {"BaHf₀.₂₅Ti₀.₇₅O₃": 22.2, "LaAl₀.₅Y₀.₅O₃": 26.2}, "atoms_held": [1, 3, 6, 8, 11, 14, 17, 20, 23, 26, 29, 31, 34, 36, 39, 42, 45, 48, 51, 53, 56, 59, 63, 66, 70, 73, 76, 79, 82, 85, 89, 92, 95, 98, 102, 105, 108, 111, 115, 118], "structure_before_relaxing_A": {"symbols": ["O", "O", "O", "O", "O", "O", "O", "O", "O", "O", "O", "O", "O", "O", "O", "O", "O", "O", "O", "O", "O", "O", "O", "O", "O", "O", "O", "O", "O", "O", "O", "O", "O", "Hf", "Hf", "Hf", "Ti", "Ti", "Ti", "Ti", "Ti", "Ti", "Ti", "Ti", "Ba", "Ba", "Ba", "Ba", "Ba", "Ba", "Ba", "Ba", "Ba", "Ba", "Ba", "O", "O", "O", "O", "O", "O", "O", "O", "O", "O", "O", "O", "O", "O", "O", "O", "O", "O", "O", "O", "O", "O", "O", "O", "O", "O", "O", "O", "O", "O", "O", "O", "O", "O", "O", "O", "O", "O", "O", "Al", "Al", "Al", "Y", "Y", "Y", "Y", "Y", "Y", "Y", "Al", "Al", "Al", "La", "La", "La", "La", "La", "La", "La", "La", "La", "La", "La", "La", "La"], "cell": [[5.713, 0.0, 0.0], [0.0, 5.713, 0.0], [0.312012, 0.000206, 48.379719]], "positions": [[1.469107, 1.469106, 2.5e-05], [1.469103, 1.469181, 8.082304], [1.469099, 1.469256, 16.164583], [4.243886, 1.469178, 8.082268], [4.243882, 1.469253, 16.164547], [1.46911, 4.243897, 1.1e-05], [1.469106, 4.243972, 8.08229], [1.469102, 4.244047, 16.164569], [4.243889, 4.243968, 8.082254], [4.243885, 4.244043, 16.164533], [5.712985, 3.6e-05, 2.086427], [5.712981, 0.000111, 10.168706], [5.712977, 0.000186, 18.250985], [2.856521, 2.856522, 2.048599], [2.856517, 2.856597, 10.130878], [2.856513, 2.856672, 18.213157], [1.428425, 1.42849, 4.041113], [1.428421, 1.428565, 12.123392], [1.428417, 1.42864, 20.205671], [4.284549, 1.428467, 4.041149], [4.284545, 1.428542, 12.123428], [4.284541, 1.428617, 20.205707], [1.428447, 4.284607, 4.04113], [1.428443, 4.284682, 12.123409], [1.428439, 4.284757, 20.205688], [4.284572, 4.284585, 4.041166], [4.284568, 4.28466, 12.123445], [4.284564, 4.284735, 20.205724], [5.713011, 3.9e-05, 5.995852], [5.713007, 0.000114, 14.078131], [2.856475, 2.856553, 6.03368], [2.856471, 2.856628, 14.115959], [2.856467, 2.856703, 22.198238], [-0.0, 0.0, -0.0], [5.712996, 7.5e-05, 8.082279], [5.712992, 0.00015, 16.164558], [2.856496, 2.856575, 8.082279], [2.856492, 2.85665, 16.164558], [5.712998, 3.7e-05, 4.04114], [5.712994, 0.000112, 12.123419], [5.71299, 0.000187, 20.205698], [2.856498, 2.856537, 4.04114], [2.856494, 2.856612, 12.123419], [2.85649, 2.856687, 20.205698], [2.856507, 5.712998, 2.062197], [2.856503, 7.3e-05, 10.144476], [2.856499, 0.000148, 18.226755], [5.712993, 2.856524, 2.062188], [5.712989, 2.856599, 10.144467], [5.712985, 2.856674, 18.226746], [2.856489, 7.7e-05, 6.020082], [2.856485, 0.000152, 14.102361], [5.713003, 2.856551, 6.020091], [5.712999, 2.856626, 14.10237], [5.712995, 2.856701, 22.184649], [1.106212, 1.571022, 23.825315], [1.202219, 1.571022, 31.872531], [1.298226, 1.571022, 39.919747], [4.208892, 1.111643, 24.638831], [4.304899, 1.111643, 32.686047], [4.400906, 1.111643, 40.733263], [4.184901, 1.111437, 0.40076], [1.552089, 4.601769, 23.837311], [1.648096, 4.601769, 31.884527], [1.744103, 4.601769, 39.931743], [4.65477, 4.14239, 24.650827], [4.750777, 4.14239, 32.698043], [4.846784, 4.14239, 40.745259], [4.630779, 4.142184, 0.412756], [0.584778, 0.148309, 26.096989], [0.680785, 0.148309, 34.144205], [0.776792, 0.148309, 42.191421], [2.367707, 3.004809, 26.40276], [2.463714, 3.004809, 34.449976], [2.559721, 3.004809, 42.497192], [1.400396, 1.745269, 28.662439], [1.496403, 1.745269, 36.709655], [1.59241, 1.745269, 44.756871], [4.010716, 1.28589, 27.848923], [4.106723, 1.28589, 35.896139], [4.20273, 1.28589, 43.943355], [1.846273, 4.427522, 28.674435], [1.94228, 4.427522, 36.721651], [2.038287, 4.427522, 44.768867], [4.456593, 3.968143, 27.860919], [4.5526, 3.968143, 35.908135], [4.648607, 3.968143, 43.955351], [5.176204, 5.565103, 22.379152], [5.272211, 5.565103, 30.426368], [5.368218, 5.565103, 38.473584], [5.464225, 5.565103, 46.5208], [3.489282, 2.708603, 30.120597], [3.585289, 2.708603, 38.167813], [3.681296, 2.708603, 46.215029], [5.736991, 0.000206, 24.238071], [5.832998, 0.000206, 32.285287], [5.929005, 0.000206, 40.332503], [2.880491, 2.856706, 24.238071], [2.976498, 2.856706, 32.285287], [3.072505, 2.856706, 40.332503], [2.8565, 2.8565, 0.0], [5.784994, 0.000206, 28.261679], [5.881001, 0.000206, 36.308895], [5.977008, 0.000206, 44.356111], [2.928494, 2.856706, 28.261679], [3.024501, 2.856706, 36.308895], [3.120508, 2.856706, 44.356111], [2.963668, 5.505044, 26.266233], [3.059675, 5.505044, 34.313449], [3.155682, 5.505044, 42.360665], [5.701818, 2.648544, 26.233516], [5.797825, 2.648544, 34.280732], [5.893832, 2.648544, 42.327948], [2.797314, 0.208368, 22.209908], [2.893321, 0.208368, 30.257124], [2.989328, 0.208368, 38.30434], [3.085335, 0.208368, 46.351556], [5.868171, 3.064868, 30.289841], [0.251178, 3.064868, 38.337057], [0.347185, 3.064868, 46.384273]]}, "structure_after_relaxing_A": {"symbols": ["O", "O", "O", "O", "O", "O", "O", "O", "O", "O", "O", "O", "O", "O", "O", "O", "O", "O", "O", "O", "O", "O", "O", "O", "O", "O", "O", "O", "O", "O", "O", "O", "O", "Hf", "Hf", "Hf", "Ti", "Ti", "Ti", "Ti", "Ti", "Ti", "Ti", "Ti", "Ba", "Ba", "Ba", "Ba", "Ba", "Ba", "Ba", "Ba", "Ba", "Ba", "Ba", "O", "O", "O", "O", "O", "O", "O", "O", "O", "O", "O", "O", "O", "O", "O", "O", "O", "O", "O", "O", "O", "O", "O", "O", "O", "O", "O", "O", "O", "O", "O", "O", "O", "O", "O", "O", "O", "O", "O", "Al", "Al", "Al", "Y", "Y", "Y", "Y", "Y", "Y", "Y", "Al", "Al", "Al", "La", "La", "La", "La", "La", "La", "La", "La", "La", "La", "La", "La", "La"], "cell": [[5.713, 0.0, 0.0], [0.0, 5.713, 0.0], [0.312012, 0.000206, 48.379719]], "positions": [[1.050628, 1.679942, -0.466424], [1.469103, 1.469181, 8.082304], [1.462978, 1.469702, 16.153445], [4.243886, 1.469178, 8.082268], [4.24129, 1.470153, 16.184305], [1.635207, 4.663582, -0.481706], [1.469106, 4.243972, 8.08229], [1.466846, 4.23915, 16.141598], [4.243889, 4.243968, 8.082254], [4.23771, 4.238848, 16.17578], [5.819734, 0.016073, 2.094527], [5.712981, 0.000111, 10.168706], [5.756773, -0.044287, 18.252993], [2.793933, 2.873438, 2.212155], [2.856517, 2.856597, 10.130878], [2.795244, 2.851285, 18.207017], [1.478658, 1.430288, 4.136518], [1.428421, 1.428565, 12.123392], [1.410869, 1.320151, 20.33304], [4.338273, 1.383596, 4.072133], [4.284545, 1.428542, 12.123428], [4.29321, 1.369998, 20.105739], [1.441851, 4.237286, 4.140725], [1.428443, 4.284682, 12.123409], [1.502529, 4.270983, 20.360543], [4.329952, 4.321319, 4.070266], [4.284568, 4.28466, 12.123445], [4.242086, 4.266069, 20.170282], [5.719976, -0.002143, 6.02007], [5.713007, 0.000114, 14.078131], [2.887603, 2.855207, 6.099809], [2.856471, 2.856628, 14.115959], [3.039731, 2.655249, 22.045736], [-0.08579, 0.022063, -0.022515], [5.712996, 7.5e-05, 8.082279], [5.706632, 0.0057, 16.186095], [2.856496, 2.856575, 8.082279], [2.84324, 2.86773, 16.145999], [5.590261, -0.012495, 4.084863], [5.712994, 0.000112, 12.123419], [5.65025, 0.125344, 20.286926], [2.698472, 2.846374, 4.109487], [2.856494, 2.856612, 12.123419], [2.882035, 3.000984, 20.178069], [2.813414, 5.698036, 2.184061], [2.856503, 7.3e-05, 10.144476], [2.835149, 0.036804, 18.204086], [5.659666, 2.827206, 2.180475], [5.712989, 2.856599, 10.144467], [5.713865, 2.878531, 18.215825], [2.833481, -0.00537, 6.080931], [2.856485, 0.000152, 14.102361], [5.67321, 2.851162, 6.079147], [5.712999, 2.856626, 14.10237], [5.751346, 2.936437, 22.224913], [1.255604, 1.475352, 24.008308], [1.202219, 1.571022, 31.872531], [1.308927, 1.569163, 39.884049], [4.303419, 1.12558, 24.531922], [4.304899, 1.111643, 32.686047], [4.408023, 1.123584, 40.691268], [3.884123, 0.996786, 0.075585], [1.667871, 4.641926, 23.860333], [1.648096, 4.601769, 31.884527], [1.739609, 4.593865, 39.901259], [4.698755, 4.189199, 24.577984], [4.750777, 4.14239, 32.698043], [4.83792, 4.15296, 40.709803], [4.75038, 3.910835, 0.063284], [0.583448, 0.076313, 26.13599], [0.680785, 0.148309, 34.144205], [0.788981, 0.15337, 42.099674], [2.396133, 3.034677, 26.399771], [2.463714, 3.004809, 34.449976], [2.554867, 3.010157, 42.437663], [1.407807, 1.761118, 28.642571], [1.496403, 1.745269, 36.709655], [1.59342, 1.740275, 44.649614], [4.023453, 1.29866, 27.813128], [4.106723, 1.28589, 35.896139], [4.214399, 1.306199, 43.863814], [1.859438, 4.434713, 28.686362], [1.94228, 4.427522, 36.721651], [2.023247, 4.430837, 44.660446], [4.475401, 3.969282, 27.854313], [4.5526, 3.968143, 35.908135], [4.643514, 3.977131, 43.875451], [5.407843, 5.705016, 22.176216], [5.271082, 5.565871, 30.431243], [5.368218, 5.565103, 38.473584], [5.470031, 5.58746, 46.327693], [3.500397, 2.702569, 30.11653], [3.585289, 2.708603, 38.167813], [3.641859, 2.726864, 46.12269], [5.845762, -0.005053, 24.281257], [5.832998, 0.000206, 32.285287], [5.930619, 0.005556, 40.28855], [2.910531, 2.849567, 24.257151], [2.976498, 2.856706, 32.285287], [3.073311, 2.859815, 40.300186], [2.852691, 2.916365, -0.048273], [5.790349, 0.00694, 28.269005], [5.881001, 0.000206, 36.308895], [5.99199, 0.003669, 44.217161], [2.94761, 2.871653, 28.257458], [3.024501, 2.856706, 36.308895], [3.105602, 2.876248, 44.274393], [2.981031, 5.538053, 26.210299], [3.059675, 5.505044, 34.313449], [3.159215, 5.511379, 42.297495], [5.743489, 2.673299, 26.226475], [5.797825, 2.648544, 34.280732], [5.897373, 2.658842, 42.264525], [2.818124, 0.160057, 22.179679], [2.89624, 0.210483, 30.255133], [2.989328, 0.208368, 38.30434], [3.092338, 0.274878, 46.233462], [5.876641, 3.070669, 30.285591], [0.251178, 3.064868, 38.337057], [0.298185, 3.072997, 46.244202]]}}, "run_times": ["r²SCAN relaxation of a strained layer in the DFT code, 4 runs (20 atoms): 73 to 169 s each on 16 vCPUs (AMD EPYC, Intel Xeon).", "r²SCAN bands and permittivity of a strained layer in the DFT code (20 atoms): 52 s on 16 vCPUs (AMD EPYC).", "r²SCAN, HSE06, dielectric-dependent hybrid and spin–orbit levels of a strained layer in the DFT code, 2 runs (20 atoms): 185 to 194 s each on 16 vCPUs (AMD EPYC, Intel Xeon).", "r²SCAN bands and permittivity of a strained layer in the DFT code (20 atoms): 1,174 s on 16 vCPUs (Intel Xeon).", "r²SCAN relaxation of the superlattice (120 atoms): 228 s on 16 vCPUs (AMD EPYC)."]}